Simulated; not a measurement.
{"material": "amorphous Cu₆₂Y₃₈", "nominal_atomic_percent": {"Cu": 62.0, "Y": 38.0}, "how_its_cells_were_made": "The learned potential PET-MAD-S 1.6 cooled 6 melts of about 100 atoms (starting temperature 1600 to 1800 K) at 12 to 14 K/ps, with its pressure corrected to DFT's, to 45% of their starting temperature, and then to 300 K in a few ps. VASP, in r²SCAN at one k-point, without spin, then relaxed each glass's atoms and volume at 0 K. So fast a quench leaves more disorder than a real glass has, and the composition may really crystallise or unmix.", "cells": 6, "density": {"method": "The volume that VASP's r²SCAN gave after the learned potential's quench.", "known_error": "Against 31 measured amorphous metals it was 3% high on average, and its root-mean-square error in a change was 9%.", "g_per_cm3": 6.38}, "resistivity": {"method": "Calculated by the Kubo–Greenwood formula, in r²SCAN without spin, by our plane-wave PAW DFT code, at 500 eV on a shifted 3×3×3 mesh. The formula's delta function is broadened to a half-width of 0.1 eV at 1/e of its height. The cells' conductivities are averaged over the axes and then over the cells. The structure is VASP's relaxed one, with no thermal motion, so the temperature enters only by the Fermi function. Spin–orbit coupling, localisation beyond the cell, and a real sample's impurities, voids and surfaces are left out.", "known_error": "It narrowly missed our bar on 93 measured amorphous metals with under 40% of Mn, Fe and Co. It was about 10% low on average, and the root-mean-square error of the logarithm was 26% (32% among films), against 53% for one constant. By a split made afterwards, the 71 that are based on transition metals give 21% against 28%, with 83% of clearly different pairs in the right order, where our bar is 85%. All ten that measure over 300 µΩ cm came out at 0.4 to 0.7 of that. Only one of the 93 held nitrogen, and none was a boride or phosphide of an early transition metal.", "numerical_tests": "In tests on other cells, a 4×4×4 mesh moved seven resistivities by −2 to +7%. In PBEsol, 200 atoms moved three glasses' by about 1%, and raised a better conductor's by 19%. Our own sum on VASP's matrix elements agreed within 3% in three cells, in r²SCAN and PBEsol.", "cautions": ["Some of these results are doubtful; see the notes after them."], "at_300_k_microohm_cm": 143.0, "its_standard_error_over_the_cells": 3.0, "by_cell_microohm_cm": {"1": 156.0, "2": 149.0, "3": 137.0, "4": 132.0, "5": 141.0, "6": 143.0}, "at_other_broadenings_microohm_cm": {"0.05 eV": 146.0, "0.2 eV": 142.0, "0.4 eV": 146.0}, "notes_on_the_results": {"cautions": ["In cells 1 and 4, the program found no broadening at which the conductivity is level at 300 K.", "Among the checked alloys that were calculated at 100 to 200 µΩ cm, one constant did as well as this method (22%), so a small difference from another such alloy may not be real."]}}, "thermal_conductivity": {"method": "The electrons' part is from the same Kubo–Greenwood sums, in r²SCAN without spin, by our plane-wave PAW DFT code. The vibrations' part is by the harmonic theory of Allen and Feldman, in r²SCAN without spin, by our plane-wave PAW DFT code. That relaxed the atoms of cells 1 and 2 again, and found the force constants by perturbation theory, at 500 eV and Γ with the levels smeared by 0.2 eV. They were interpolated to 4×4×4 wavevectors, and the theory's delta function was given a standard deviation of 0.42 meV. The structure is frozen at every temperature. Anharmonicity and the long free paths of sound waves are left out.", "known_error": "It failed our check on 17 totals from laboratories, with a root-mean-square error of the logarithm of 44%, against 42% for a guess from one resistivity for all. Without one paper's three Fe–Sn films, whose values are indirect, those are 27 and 39%. By a split made afterwards, the seven non-magnetic ones, all bulk glasses of Zr or Pd, give 9 and 15%, but are too few to judge by. The electrons' part has the resistivity's error. In five non-magnetic glasses the vibrations' part was 0.4 to 0.8 of what the measured total leaves after the Wiedemann–Franz law. Only room temperature was compared.", "cautions": ["Some of these results are doubtful; see the notes after them."], "total_at_300_k_w_per_m_k": 5.7, "electrons_part_at_300_k_w_per_m_k": 5.18, "their_lorenz_number_v2_per_k2": 2.46e-08, "vibrations_part_at_300_k_w_per_m_k": 0.52, "total_by_temperature_w_per_m_k": {"100 K": 2.15, "150 K": 3.06, "200 K": 3.95, "250 K": 4.83, "300 K": 5.7, "400 K": 7.44, "500 K": 9.16, "600 K": 10.9}, "notes_on_the_results": {"cautions": ["In cell 1, some interpolated modes away from Γ are imaginary, and are left out."]}}, "thermopower": {"method": "The same Kubo–Greenwood sums, in r²SCAN without spin, by our plane-wave PAW DFT code.", "known_error": "It isn't converged in the mesh or the broadening, and halving or doubling that flipped its sign in about a third of 270 alloys. In three papers' nine glasses, eight of them based on Ca or Ga, its sign was right, and its root-mean-square error was 4 µV/K, against 6 for guessing zero. It didn't follow their changes with composition.", "at_300_k_microvolt_per_k": 3.1, "its_standard_error_over_the_cells": 2.0, "at_other_broadenings_microvolt_per_k": {"0.05 eV": 5.4, "0.2 eV": 2.4}}, "density_of_states": {"method": "Our sums over the same levels, in r²SCAN without spin, by our plane-wave PAW DFT code, each broadened by exp(−x²/s²) with s = 0.15 eV, and counting both spins.", "known_error": "It wasn't checked against measurements. A measured Sommerfeld coefficient is larger than the bare one, by the electrons' coupling to vibrations and spins.", "at_the_fermi_level_per_ev_and_atom": 0.68, "bare_sommerfeld_coefficient_mj_per_k2_and_mole_of_atoms": 1.6, "by_depth_below_the_fermi_level_per_ev_and_atom": {"0.5 eV": 0.55, "1 eV": 0.45, "1.5 eV": 0.42, "2 eV": 0.57, "2.5 eV": 2.52, "3 eV": 3.4, "3.5 eV": 3.6, "4 eV": 2.55, "4.5 eV": 0.65, "5 eV": 0.31, "5.5 eV": 0.21, "6 eV": 0.15, "6.5 eV": 0.13, "7 eV": 0.07, "7.5 eV": 0.03, "8 eV": 0.0}}, "thermodynamics": {"method": "Our harmonic sums over the modes of cells 1 and 2, in r²SCAN without spin, by our plane-wave PAW DFT code, at constant volume and with no part for electrons or spins.", "known_error": "They weren't checked against measurements. They leave out anharmonicity, expansion, the glass transition and the configurational entropy.", "heat_capacity_j_per_g_k": {"100 K": 0.255, "150 K": 0.297, "200 K": 0.315, "250 K": 0.323, "300 K": 0.328, "400 K": 0.334, "500 K": 0.336, "600 K": 0.337}, "vibrational_entropy_at_300_k_j_per_k_and_mole_of_atoms": 40.2, "zero_point_energy_mev_per_atom": 23.7}, "run_times": ["r²SCAN ground state and Kubo–Greenwood sums in our DFT code, 6 runs (100 atoms): 375 to 474 s each on 16 vCPUs (AMD EPYC).", "r²SCAN relaxation, perturbation theory and Allen–Feldman sums in our DFT code, 2 runs (100 atoms): 3,581 to 3,595 s each on 16 vCPUs (AMD EPYC)."]}